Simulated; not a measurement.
{"formula": "CuMg3O4", "space_group": "Pm-3m", "property": "Raman spectrum", "method": {"name": "harmonic modes at Γ, from force constants by displacements in r²SCAN", "program": "The DFT code, with our own scripts for the modes and their symmetries", "known_error": "In our tests on 8 metals, half of 23 measured Raman lines were met within 2.1%, but three were 13 to 15% off."}, "notes": ["The magnetic order has less symmetry than the atoms, and the modes are averaged over its domains, so any splitting that it causes is left out.", "Scattering by magnons is left out.", "The k-points can move a metal's low modes far: in our tests a denser mesh raised one by half in one metal, and made a large imaginary one real in another.", "The remaining notes are on the crystal's structure and ground state.", "Without a U, r²SCAN can turn an insulating oxide or halide with moments into a metal.", "r²SCAN can give a metal moments that are too large, or that the real one lacks, and can choose the wrong order."], "caution": "Some of these results are doubtful; see the notes after them.", "values": {"lines_allowed_by_symmetry": 0, "strongest_line_cm-1": null, "strongest_line_percent_of_area": null, "strongest_line_efficiency_1e-9_per_cm_per_sr": 0, "total_efficiency_1e-9_per_cm_per_sr": 0, "lines": [], "optical_modes_by_where_symmetry_allows_them": {"infrared": "5T1u", "neither Raman nor infrared": "2T2u"}}, "structure": {"cell": {"a": 4.199}, "sites": [["Cu", "1a", 0, 0, 0], ["Mg", "3c", 0, 0.5, 0.5], ["O", "1b", 0.5, 0.5, 0.5], ["O", "3d", 0.5, 0, 0]], "relaxed_in": "r²SCAN", "starting_structure": "a calculated one from the Materials Project"}, "ground_state": {"method": "r²SCAN", "program": "dft", "energy_above_hull_meV_per_atom": 30, "magnetic_order": "antiferromagnetic"}, "notes_on_the_results": {"notes": ["There is no first-order Raman line. Weaker scattering by pairs of phonons isn't calculated.", "Its harmonic spectrum, by frozen waves, has a mode of 375i cm⁻¹ at R, so the crystal may distort at 0 K, and all of this is for the undistorted structure. r²SCAN can invent an imaginary mode in a magnetic metal: in our test it gave a stable ferromagnet (hcp Co) a large one, in two programs.", "The remaining notes are on the crystal's structure and ground state.", "In its magnetic order, a distortion strains the crystal by up to 0.3%, which is averaged out in the structure that is given."]}, "run_times": {"this_property": ["r²SCAN finite-difference Γ-point phonons with their ground state (16 atoms, 576 k-points, spin-polarised): 11 min on 16 vCPUs (AMD EPYC)."]}}